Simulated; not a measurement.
{"formula": "Ba2BiAlSe5", "space_group": "Cmc2_1", "property": "refractive index and optical absorption", "method": {"name": "r²SCAN+rVV10 by independent particles, moved to HSE06's gap, without excitons, local fields, phonons or spin–orbit coupling", "program": "dft", "known_error": "In our tests on 54 crystals with direct gaps over 1.2 eV, it missed the refractive index measured below the gap by 3% on average, while Abbe numbers were about a quarter too high, and absorption near the edge was often only half the measured."}, "notes": ["If p, d or f levels of Bi form a band edge, spin–orbit coupling mixes them, which can brighten a weak or forbidden transition, though not one that parity forbids, and can shrink the spread between polarisations.", "The onsets share the error of HSE06's gap. In our tests on 56 compounds of Tl, Pb or Bi, HSE06 without spin–orbit coupling missed the measured gap by 0.5 eV on average, and was usually too wide.", "Coordinates of k are in the reciprocal axes of the conventional cell.", "The remaining notes are on the crystal's structure and ground state.", "Without spin–orbit coupling, the gap in r²SCAN+rVV10 of a compound of Pb, Bi or Po can be far wider than the real one, as it is in PbTe and Bi₂Te₃.", "With spin–orbit coupling a gap in r²SCAN+rVV10 is usually too narrow, so it needn't be nearer the real one than the gap without."], "caution": "Some of these results are doubtful; see the notes after them.", "values": {"refractive_index_at_long_wavelengths": 2.65, "electronic_permittivity": 7.03, "refractive_index_at_589_nm": 2.92, "refractive_index_at_589_nm_by_polarisation": {"along a": 3.0, "along b": 2.89, "along c": 2.87}, "birefringence_at_long_wavelengths": 0.095, "birefringence_at_589_nm": 0.133, "abbe_number": null, "onset_of_direct_absorption_at_1_per_μm_eV": 2.62, "onset_above_band_gap_eV": 0.28, "onset_of_direct_absorption_at_10_per_μm_eV": 3.13, "direct_absorption_at_589_nm_per_μm": 0, "efficiency_of_an_ideal_solar_cell_0.5_μm_thick_by_direct_absorption_percent": 8.8}, "structure": {"cell": {"a": 4.224, "b": 18.726, "c": 13.491}, "sites": [["Ba", "4a", 0, 0.1154, 0], ["Ba", "4a", 0, 0.1285, 0.3563], ["Bi", "4a", 0, 0.2039, 0.6538], ["Al", "4a", 0, 0.4461, 0.2657], ["Se", "4a", 0, 0.0299, 0.6722], ["Se", "4a", 0, 0.2911, 0.0091], ["Se", "4a", 0, 0.321, 0.3117], ["Se", "4a", 0, 0.3488, 0.6764], ["Se", "4a", 0, 0.4944, 0.9188]], "relaxed_in": "r²SCAN+rVV10", "starting_structure": "a calculated one from the Alexandria database"}, "ground_state": {"method": "r²SCAN+rVV10", "program": "dft", "energy_above_hull_meV_per_atom": 0, "magnetic_order": "none"}, "notes_on_the_results": {"notes": ["Every transition is moved up by 0.34 eV, which makes the least direct gap 2.58 eV, as in HSE06. The band gap in HSE06 is 2.35 eV, and without phonons nothing is absorbed between the two.", "The transition across r²SCAN+rVV10's least direct gap, at a point near k = (0, 0.67, 0), is weak: its Kane energy 2|p|²/m is 0.19 eV, as a mean over polarisations (0.00 along a, 0.28 along b and 0.30 along c). The first transition at that point whose mean Kane energy is 1 eV or more lies 0.57 eV higher.", "Some polarisation reaches 1 per μm at 2.60 eV, and at 2.74 eV all of them do, a spread of 0.14 eV. By axis, it is first reached at 2.74 eV along a, 2.60 eV along b and 2.61 eV along c.", "Up to 10 eV, the mean ε₂, smoothed, has peaks of 12 at 4.2 eV and 7.8 at 5.9 eV.", "The mean index rises by 0.3055 from 656 to 486 nm, for an Abbe number of 6.3, which doesn't count, since the crystal absorbs at or near those wavelengths.", "Sunlight (AM1.5G) offers 8.2 mA/cm² above the band gap of 2.35 eV, of which a film 500 nm thick on a mirror, with no reflection at its front, absorbs 4.7 by direct transitions. With only the radiative loss of a perfect absorber with that gap, a film's efficiency would be 8.8%.", "Spin–orbit coupling, which is left out, narrows the least direct gap by 0.55 eV, and may move the onsets by as much. The absorption at 589 nm could then be much stronger. A solar cell's efficiency could be far from this one."]}, "run_times": {"this_property": ["HSE06 single point with band energies (18 atoms, 20 k-points, bands at 5 k-points): 54 s on 32 vCPUs (AMD EPYC).", "r²SCAN+rVV10 single point with independent-particle optics, 2 runs (18 atoms, 40 k-points): 1.9 min (1 k-point for the optics, 54 empty bands) and 27 min (114 empty bands) on 4 vCPUs (AMD EPYC).", "Together these used 2.4 vCPU-hours."]}}